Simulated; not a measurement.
{"formula": "Rb4AgCl6", "space_group": "P4/mnc", "property": "refractive index and optical absorption", "method": {"name": "r²SCAN+rVV10 by independent particles, moved to HSE06's gap, without excitons, local fields, phonons or spin–orbit coupling", "program": "dft", "known_error": "We have no test on magnets, and in our tests on 54 other crystals with direct gaps over 1.2 eV, it missed the refractive index measured below the gap by 3% on average."}, "notes": ["The onsets share the error of HSE06's gap. We have no test on such magnets, and in our tests on 44 magnetic insulators of 3d metals HSE06 missed the measured gap by 0.7 eV on average.", "The remaining notes are on the crystal's structure and ground state.", "Without a U, the gap in r²SCAN+rVV10 of a compound with moments on an open d shell can be several times too narrow.", "r²SCAN+rVV10 can choose the wrong magnetic order, or give one to a crystal that really has none."], "caution": "Some of these results are doubtful; see the notes after them.", "structure": {"cell": {"a": 8.625, "c": 8.786}, "sites": [["Rb", "8g", 0.1536, 0.6536, 0.25], ["Ag", "2a", 0, 0, 0], ["Cl", "4e", 0, 0, 0.2745], ["Cl", "8h", 0.1176, 0.3064, 0]], "relaxed_in": "r²SCAN+rVV10", "starting_structure": "a calculated one from the Alexandria database"}, "values": {"refractive_index_at_long_wavelengths": 1.81, "electronic_permittivity": 3.28, "refractive_index_at_589_nm": 2.15, "refractive_index_at_589_nm_by_polarisation": {"across c": 2.21, "along c": 2.04}, "birefringence_at_long_wavelengths": 0.057, "birefringence_at_589_nm": 0.168, "abbe_number": null, "onset_of_direct_absorption_at_1_per_μm_eV": 1.42, "onset_above_band_gap_eV": 0.11, "onset_of_direct_absorption_at_10_per_μm_eV": 2.28, "direct_absorption_at_589_nm_per_μm": 1.2, "efficiency_of_an_ideal_solar_cell_0.5_μm_thick_by_direct_absorption_percent": 22.6}, "ground_state": {"method": "r²SCAN+rVV10", "program": "dft", "energy_above_hull_meV_per_atom": 35, "magnetic_order": "antiferromagnetic"}, "notes_on_the_results": {"notes": ["Every transition is moved up by 0.83 eV, which makes the least direct gap 1.39 eV, as in HSE06. The band gap in HSE06 is 1.31 eV, and without phonons nothing is absorbed between the two.", "The transition across r²SCAN+rVV10's least direct gap, at M, is forbidden or nearly so: its Kane energy 2|p|²/m is under 0.01 eV. The first transition at that point whose mean Kane energy is 1 eV or more lies 1.95 eV higher.", "The polarisations' onsets lie close together: their spread, from where one reaches 1 per μm to where all do, is 0.02 eV.", "Up to 8 eV, the mean ε₂, smoothed by 0.1 eV, has peaks of 0.80 at 1.5 eV, 2.2 at 2.4 eV and 2.7 at 3.4 eV.", "Light of 589 nm lies above the direct gap, so the index there is the real part of a complex one, which we haven't tested and which can change fast with the wavelength. The mean index doesn't rise from 656 nm to 486, where it is 1.87 and 1.52, so it has no Abbe number.", "Sunlight (AM1.5G) offers 35.7 mA/cm² above the band gap of 1.31 eV, of which a film 500 nm thick on a mirror, with no reflection at its front, absorbs 24.6 by direct transitions. With only the radiative loss of a perfect absorber with that gap, a film's efficiency would be 22.6%. That is as uncertain as the absorption near the edge.", "The shift exceeds the gap that it corrects, so the strength of the absorption near the edge is uncertain. Where that absorption is strong, the index is uncertain too, even at long wavelengths. In a magnet one shift for all transitions is crude, and those within an ion's own shell, which colour many such crystals, are missing."]}, "run_times": {"this_property": ["HSE06 single point with band energies (22 atoms, 3×3×3 k-mesh, bands at 5 k-points, spin-polarised): 64 s on 32 vCPUs (Intel Xeon).", "r²SCAN+rVV10 single point with independent-particle optics (22 atoms, 54 k-points, 212 bands, k·p interpolation between the k-points, spin-polarised): 74 s on 16 vCPUs (Intel Xeon).", "r²SCAN+rVV10 single point with independent-particle optics (22 atoms, 54 k-points, 1 k-point for the optics, 35 empty bands, spin-polarised): 57 s on 16 vCPUs (Intel Xeon).", "Together these used 69 vCPU-minutes."]}}